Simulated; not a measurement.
{"formula": "Cs2ZnH4", "space_group": "Pnma", "property": "lattice thermal conductivity", "of": {"temperature_K": 600}, "method": {"name": "the phonons' Boltzmann equation with three-phonon, four-phonon and isotope scattering, and wave-like tunnelling between branches, on forces from r²SCAN", "program": "The DFT code, phono3py 4.13 and FourPhonon 1.3, with our own scripts for the force constants", "known_error": "In our tests near 300 K, some in PBEsol, crystals that were too anharmonic for this method or had imaginary modes came out at 0.3 to 4 times the measured value."}, "notes": ["The crystal is taken as perfectly ordered, and any mixing of its elements on one kind of site, as in a solid solution, would usually lower the conductivity, and greatly if their masses differ widely.", "An element's sites are numbered in the order in which the structure lists them.", "Wavevectors q are in the reciprocal axes of the conventional cell.", "The remaining notes are on the crystal's structure and ground state.", "The gap in r²SCAN is typically 20 to 30% too narrow, by our tests."], "caution": "Some of these results are doubtful; see the notes after them.", "structure": {"cell": {"a": 8.596, "b": 6.292, "c": 11.057}, "sites": [["Cs", "4c", 0.0169, 0.25, 0.1841], ["Cs", "4c", 0.3408, 0.25, 0.9042], ["Zn", "4c", 0.2539, 0.25, 0.5846], ["H", "4c", 0.194, 0.25, 0.4423], ["H", "4c", 0.4452, 0.25, 0.5952], ["H", "8d", 0.184, 0.0356, 0.6512]], "relaxed_in": "r²SCAN", "starting_structure": "a calculated one from the Materials Project"}, "values": {"conductivity_W_per_m_K": null}, "ground_state": {"method": "r²SCAN", "program": "dft", "energy_above_hull_meV_per_atom": 0, "magnetic_order": "none"}, "notes_on_the_results": {"notes": ["The conductivity isn't settled, since in displacements as large as thermal motion's at 600 K the cubic forces are 41.7% of the harmonic ones, and we trust force constants of the lattice at rest only up to 30%. The fitted force constants give no imaginary phonon.", "Its phonons' widths are on average 31.2% of their frequencies, counting none as over 100%, where we trust this perturbation theory only up to 8%. Without four-phonon scattering, whose calculated rates are unsure once they are so high, the mean width would be 10.2%. The solution itself came to 0.74 W/(m K), as a mean over directions. That and the figures below may be far off, and count as no values. In our tests, crystals that were too anharmonic mostly came out at 0.4 to 0.9 times their measured conductivities, but CuI at 4 times. The force constants were fitted to the forces in 50 randomly displaced supercells, with Born charges found by perturbation theory with r²SCAN.", "By direction, the solution came to 0.72 W/(m K) along a, 0.78 along b and 0.72 along c.", "The heat capacity is 1.60 MJ/(m³ K). In displacements as large as classical thermal motion's, the cubic forces are 42% of the harmonic ones. The strongest bonds set that figure, which says little of a loosely held atom. Over all the modes, most of which carry little heat, the phonons' widths are on average 31.2% of their frequencies, and would be 10.2% without four-phonon scattering. Four-phonon collisions make 24% of the scattering of those that carry the heat.", "Half of the heat is carried by phonons below 25 cm⁻¹, and nine tenths below 46, in a spectrum that reaches 1531 and whose widest gap runs from 750 to 1420. Half is carried by free paths of over 9.1 nm, in modes that hold 0.81% of the heat capacity. Half is carried by phonons that are faster than 1.4 km/s, and half by those that live longer than 6.2 ps. These medians follow whichever modes still carry the heat, so more scattering can raise them.", "By frequency, 31% of the heat is carried below 20 cm⁻¹, and from there, in steps of 10 cm⁻¹, the shares are 35, 21, 4, 2 and 3%, with 3% above 70. By branch, counted from the lowest at each wavevector, the first 6 carry 25, 25, 27, 6, 5 and 1%, and the other 78 together 12%.", "These are the 8 modes with the largest shares of the heat on this mesh of 225 wavevectors, each with its number of equivalent wavevectors, its frequency, speed and lifetime, and their joint share: branch 3 at q = (1/5, 1/9, 1/5), ×8, 30 cm⁻¹, 2.3 km/s, 6.2 ps, 3.7%; branch 3 at q = (1/5, 1/9, 0), ×4, 25 cm⁻¹, 2.4 km/s, 9.1 ps, 3.5%; branch 3 at q = (1/5, 0, 1/5), ×4, 25 cm⁻¹, 2.4 km/s, 9.2 ps, 3.3%; branch 3 at q = (0, 1/9, 1/5), ×4, 23 cm⁻¹, 2.6 km/s, 7.1 ps, 2.7%; branch 3 at q = (0, 0, 1/5), ×2, 16 cm⁻¹, 2.6 km/s, 12 ps, 2.5%; branch 3 at q = (0, 1/9, 0), ×2, 16 cm⁻¹, 2.7 km/s, 10 ps, 2.3%; branch 2 at q = (1/5, 1/9, 1/5), ×8, 18 cm⁻¹, 1.5 km/s, 8.2 ps, 2.0%; branch 3 at q = (1/5, 0, 0), ×2, 18 cm⁻¹, 2.2 km/s, 9.0 ps, 1.9%. The modes nearest Γ also stand for the longer waves that the mesh misses, so their shares, and those of the lowest frequencies, depend on the mesh. The four-phonon rates are sampled at random, so the lifetime and share of a mode that is scattered mostly that way can be far off.", "It would be 16% higher without four-phonon scattering, the same with one isotope of each element, and the same by relaxation times. Tunnelling between modes gives 57% of it, or 0.42 W/(m K), which is left out of the shares of the heat above. Our own correction for the longest sound waves, which phono3py's mesh samples poorly, gives 7% of the conductivity. In grains of 100 nm, whose walls scatter every phonon, it is 0.70 W/(m K), or 95% as much. That includes 0.42 W/(m K) of tunnelling, which was calculated again with the walls' scattering added to the modes' widths. Of the heat in those grains, tunnelling aside, half is carried below 26 cm⁻¹ and nine tenths below 49, and the lowest three branches carry 74%. With tunnelling, the conductivity within such a grain is 0.69 W/(m K) along a, 0.74 along b and 0.68 along c. Tunnelling isn't calculated again for the mean values without four-phonon scattering and with one isotope of each element, but is held at 0.42 W/(m K).", "By the fitted force constants, the lowest optical mode at Γ is 38 cm⁻¹, with 88% of its kinetic energy on Cs (56% on Cs2 and 32% on Cs1) and 11% on Zn; and the lowest mode of the waves that double the cell, at q = (0, 0, 1/2), is 23 cm⁻¹, moving the atoms mostly along a, with 82% of its kinetic energy on Cs (46% on Cs2 and 36% on Cs1) and 17% on Zn. Under 40 cm⁻¹ the fit can be off by tens of cm⁻¹, and can hide a weak instability. A mode can be low because its atoms are heavy, so these shares needn't show which atom is held most loosely.", "At 600 K its phonons are strongly damped. Heat then also shifts their frequencies, which is left out, and can change the value by a third or more. The widths and the four-phonon share may be too high, and the conductivity too low, since the crystal has stiff bonds, with phonons up to 1531 cm⁻¹, and where such bonds swing, as in a molecular ion, this method can overstate four-phonon scattering. Hydrogen's zero-point motion is large, and its effect on the force constants is left out. In our test, r²SCAN gave LiH 1.5 times its measured conductivity, and NaH 3 times a pressed pellet's.", "A separate calculation of its harmonic spectrum, by frozen waves, found no imaginary mode at its own wavevectors."]}, "run_times": {"this_property": ["Drawing of randomly displaced supercells: 3 s on 4 vCPUs (AMD EPYC).", "r²SCAN single point, 54 runs: from 12 s (140 atoms, 2 k-points) to 38 s (140 atoms, 6 k-points) on 16 vCPUs (AMD EPYC), summing to 18 min.", "r²SCAN DFPT permittivity and Born charges with their ground state (28 atoms, 16 k-points, further k-points of its own for the field's response): 29 s on 16 vCPUs (AMD EPYC).", "phono3py and FourPhonon, phonon Boltzmann transport with three-phonon scattering and randomly sampled four-phonon processes, after a fit of force constants to given forces (28 atoms, 225 three-phonon q-points): 7.0 min on 16 vCPUs (AMD EPYC).", "Together these used 6.8 vCPU-hours."]}}